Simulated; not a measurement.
{"formula": "CsCeHgBr6", "space_group": "P312", "property": "electric field gradients and quadrupole couplings", "method": {"name": "r²SCAN+rVV10", "program": "dft", "known_error": "These runs use the DFT code's usual PAW data, as the ground state did."}, "notes": ["The gradients are for atoms at rest. Vzz is the tensor's principal value of largest size. A coupling is the size of eQVzz/h, for the isotope's tabulated quadrupole moment Q (Stone, IAEA, INDC(NDS)-0833, 2021).", "Spin–orbit coupling is left out, which can move the gradients at and beside Ce and Hg. In our tests it moved some heavy elements' by next to nothing, and Bi's in Bi₂Se₃ by over half.", "We haven't compared a gradient at Hg with measurement, so the known error doesn't cover it.", "The gradients are those of the magnetic state, whose order, uneven filling of the orbitals or slight distortion can give a site a gradient or an asymmetry that the structure's symmetry forbids. Where it makes a site's atoms differ, the largest is given. An NQR line leaves out the hyperfine field of that order, which would split it.", "The remaining notes are on the crystal's structure and ground state.", "r²SCAN leaves the 4f electron of trivalent Ce at the Fermi level, which can make an insulator a metal. A partly filled 4f shell has several states in r²SCAN, and a calculation can end in one that is up to 0.1 eV per atom above the lowest.", "Beside the open 4f shell of trivalent Ce, Eu or Yb, the gap in r²SCAN+rVV10 usually opens at the 4f levels, and was 4 to 8 times too narrow in our tests on five oxides.", "r²SCAN+rVV10 can choose the wrong magnetic order, or give one to a crystal that really has none."], "caution": "The crystal's structure or ground state is in some doubt; see the notes after the results.", "structure": {"cell": {"a": 7.383, "c": 7.826}, "sites": [["Cs", "1a", 0, 0, 0], ["Ce", "1d", "1/3", "2/3", 0.5], ["Hg", "1f", "2/3", "1/3", 0.5], ["Br", "6l", 0.3809, 0.0097, 0.7163]], "relaxed_in": "r²SCAN+rVV10", "starting_structure": "a calculated one from the Alexandria database"}, "values": {"sites": {"Cs": {"Vzz_1e21_V_per_m2": -2.67, "asymmetry": 0.0, "isotope": "133Cs", "quadrupole_coupling_size_MHz": 0.221, "highest_NQR_line_MHz": 0.047}, "Ce": {"Vzz_1e21_V_per_m2": null}, "Hg": {"Vzz_1e21_V_per_m2": -2.6, "asymmetry": 0.0, "Vzz_axis": "along c", "isotope": "201Hg", "quadrupole_coupling_size_MHz": 24.3, "highest_NQR_line_MHz": 12.2}, "Br": {"Vzz_1e21_V_per_m2": 14.5, "asymmetry": 0.69, "isotope": "79Br", "quadrupole_coupling_size_MHz": 108, "highest_NQR_line_MHz": 58.1}}}, "ground_state": {"method": "r²SCAN+rVV10", "program": "dft", "energy_above_hull_meV_per_atom": 78, "magnetic_order": "ferromagnetic", "kind_of_order_is_decided_in_this_method": false}, "notes_on_the_results": {"notes": ["In 10²¹ V/m², Vzz comes out as −0.53 (asymmetry 0.00) at Ce. That isn't given as a value, since the f shell may be partly filled, and this calculation can't be relied on for which of its orbitals are filled.", "The remaining notes are on the crystal's structure and ground state.", "The magnetic order is undecided, since the lowest states are too close to rank with confidence. The spins lie 7.4 Å or more apart and hardly couple, so they would be paramagnetic at all but the lowest temperatures."]}, "run_times": {"this_property": ["r²SCAN+rVV10 single point with electric field gradients, 2 runs (9 atoms, 192 k-points, spin-polarised): 84 s to 3.4 min each on 4 vCPUs (Intel Xeon).", "r²SCAN+rVV10 search for the lowest filling of the orbitals with electric field gradients (9 atoms, 192 k-points, spin-polarised): 4.4 min on 4 vCPUs (Intel Xeon).", "Together these used 37 vCPU-minutes."]}}